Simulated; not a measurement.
{"formula": "TaNi2Te2S", "space_group": "P2_1/m", "property": "band gap", "method": {"name": "HSE06, without phonons or spin–orbit coupling", "program": "dft", "known_error": "In our tests HSE06 closed several narrow gaps, of up to 0.3 eV, and an optical one of 0.75 eV. A zero can also be false where the real crystal has a lower symmetry."}, "notes": ["The calculation keeps the crystal's symmetry, so it could miss a gap that needs orbitals or charges to order, or atoms to pair."], "values": {"band_gap_eV": 0.0, "band_gap_with_spin_orbit_eV": null}, "structure": {"cell": {"a": 7.224, "b": 3.693, "c": 10.032, "beta": 108.53}, "sites": [["Ni", "2e", 0.0484, 0.25, 0.4347], ["Ni", "2e", 0.585, 0.25, 0.0841], ["Ta", "2e", 0.2122, 0.25, 0.711], ["Te", "2e", 0.7063, 0.25, 0.4852], ["Te", "2e", 0.9689, 0.25, 0.1665], ["S", "2e", 0.5408, 0.25, 0.8513]], "relaxed_in": "r²SCAN+rVV10", "starting_structure": "a calculated one, made by putting other elements into a structure from the Materials Project or the Crystallography Open Database and relaxing it with the learned potential PET-OMat"}, "ground_state": {"method": "r²SCAN+rVV10", "program": "dft", "energy_above_hull_meV_per_atom": 50, "band_gap_eV": 0.0, "band_gap_with_spin_orbit_eV": 0.0, "magnetic_order": "none"}, "notes_on_the_results": {"notes": ["HSE06 with spin–orbit coupling wasn't run, since so plain a metal would have no gap with it either."]}, "run_times": {"this_property": ["HSE06 single point with band energies (12 atoms, 70 k-points, bands at 10 k-points): 40 s on 16 vCPUs (AMD EPYC).", "HSE06 single point (12 atoms, 70 k-points): 65 s on 16 vCPUs (Intel Xeon).", "Together these used 28 vCPU-minutes."]}}